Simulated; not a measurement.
{"formula": "Ac2NHTe", "space_group": "I-4m2", "property": "spin–orbit splittings at the band edges", "method": {"name": "r²SCAN with spin–orbit coupling", "program": "dft", "known_error": "In our tests on 11 semiconductors with no atom heavier than tellurium, r²SCAN's split-off energies were typically 5% under the measured ones (in Carrier and Wei, arXiv:cond-mat/0403409), while its gaps are usually too narrow, and its spin splittings have had only one test against measurement (Sakano et al., arXiv:1205.3005)."}, "notes": ["The bands, and so the gap, were made self-consistent with spin–orbit coupling, with no atom moved.", "Coordinates of k are in the reciprocal axes of the conventional cell."], "caution": "The crystal's structure or ground state is in some doubt; see the notes after the results.", "values": {"r²SCAN_gap_without_the_coupling_eV": 0.95, "r²SCAN_gap_with_the_coupling_eV": 0.9, "valence_top_at": "zone-boundary point k = (0.5, 0.5, 0.5)", "conduction_bottom_at": "zone-boundary point k = (0, 0, 1)", "valence_spin_splitting_meV": 69, "conduction_spin_splitting_meV": 0, "conduction_spin_splitting_coefficient_α_eV_Å": "under 0.05"}, "structure": {"cell": {"a": 4.191, "c": 13.946}, "sites": [["Ac", "4e", 0, 0, 0.3478], ["N", "2c", 0, 0.5, 0.25], ["H", "2d", 0, 0.5, 0.75], ["Te", "2a", 0, 0, 0]], "relaxed_in": "r²SCAN", "starting_structure": "a calculated one from the Alexandria database"}, "ground_state": {"method": "r²SCAN", "program": "dft", "energy_above_hull_meV_per_atom": 0, "magnetic_order": "none"}, "notes_on_the_results": {"notes": ["Without the coupling, neither edge is a threefold level that lies clear of the other bands, so no split-off energy is given.", "Spins at the valence edge: the band's two branches lie 69 meV apart, with their spins along [0 0 1]. The edge is a valley away from the k-points at which time reversal makes them meet, so it has no linear coefficient. Of such points the band comes nearest to the edge at the zone-boundary point k = (0.5, 0.5, 0), 38 meV lower, near which its branches part by 2αk, with α of 0.24 eV Å across [1 1 0] and 0.09 along it.", "Spins at the conduction edge: the band's two branches lie within 1 meV of each other. Near the zone-boundary point k = (0, 0, 1) they have no splitting that is linear in k, or one with a coefficient under 0.05 eV Å. The fit gives about 0.023, which is too small to be resolved here.", "The remaining notes are on the crystal's structure and ground state.", "Without spin–orbit coupling, a narrow gap in r²SCAN of a compound of Sb, Te, Hg or Tl can be too wide as well as too narrow."]}, "run_times": {"this_property": ["r²SCAN+SOC single point with band energies (5 atoms, 147 k-points, with a search for the band edges over many further k-points): 18 s on 16 vCPUs (AMD EPYC)."]}}